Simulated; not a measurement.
{"formula": "PdAsS", "space_group": "P2_13", "property": "core-level binding energy in X-ray photoemission", "of": {"line": "S 2p3/2"}, "method": {"name": "HSE06 without the valence electrons' spin–orbit coupling, with a core electron lifted to the Fermi level on one atom in a supercell of 24 atoms, and the valence electrons relaxed (ΔSCF)", "program": "dft", "known_error": "In our tests without moments, this calculation in HSE06 missed 25 measured lines of B to Ti by 0.45 eV on average, mostly on the low side."}, "notes": ["The energies are the calculation's own, with no measured line to set their scale. In the supercell, the DFT code's search for a lower state of the electrons was off. Satellites, vibrations and surfaces are left out."], "structure": {"cell": {"a": 5.992}, "sites": [["Pd", "4a", 0.249, 0.249, 0.249], ["As", "4a", 0.6382, 0.6382, 0.6382], ["S", "4a", 0.8563, 0.8563, 0.8563]], "relaxed_in": "r²SCAN", "starting_structure": "a measured one from the Crystallography Open Database"}, "values": {"binding_energy_from_the_fermi_level_eV": 161.55, "counted_from": "the Fermi level"}, "ground_state": {"method": "r²SCAN", "program": "dft", "energy_above_hull_meV_per_atom": 0, "magnetic_order": "none"}, "notes_on_the_results": {"notes": ["The same calculation in plain r²SCAN gives 163.64 eV. Part of that difference is the core's own, and alike in all of the element's crystals."]}, "run_times": {"this_property": ["HSE06 single point (12 atoms, 128 k-points): 46 s on 16 vCPUs (AMD EPYC).", "HSE06 ΔSCF core-level binding energy from a ground state and a spin-polarised core-hole run (24 atoms, 4×4×4 k-mesh): 20 min on 16 vCPUs (AMD EPYC).", "r²SCAN single point (12 atoms, 128 k-points): 15 s on 4 vCPUs (AMD EPYC).", "r²SCAN ΔSCF core-level binding energy from a ground state and a spin-polarised core-hole run (24 atoms, 4×4×4 k-mesh): 51 s on 16 vCPUs (AMD EPYC).", "Together these used 5.7 vCPU-hours."]}}